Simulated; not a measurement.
{"formula": "Na6H5F", "space_group": "C2/m", "property": "Bader charges", "method": {"name": "r²SCAN, with Bader's analysis of the density", "program": "our DFT code", "known_error": "In our tests on over 100 crystals, our DFT code's and VASP's mean charges of an element differed by 0.01 e in the median, and by about 0.3 e at most, in perchlorates, where our DFT code's match a calculation with all the electrons."}, "notes": ["A Bader charge is not an oxidation state: in a salt it's usually smaller, and in an alloy it also counts how the atoms share the space.", "Our own script averages the atoms' charges, and gives any maximum of the density on a bond between two like atoms of a non-metal or metalloid to those atoms.", "The remaining notes are on the crystal's structure and ground state.", "The gap in r²SCAN is typically 20 to 30% too narrow, by our tests."], "structure": {"cell": {"a": 5.822, "b": 10.082, "c": 5.822, "beta": 109.52}, "sites": [["Na", "4i", 0.2544, 0, 0.7454], ["Na", "8j", 0.2467, 0.336, 0.7485], ["H", "2a", 0, 0, 0], ["H", "4g", 0, 0.3338, 0], ["H", "4h", 0, 0.1668, 0.5], ["F", "2d", 0, 0.5, 0.5]], "relaxed_in": "r²SCAN", "starting_structure": "a calculated one from the Alexandria database"}, "values": {"mean_charges_e": {"Na": 0.84, "H": -0.82, "F": -0.92}, "mean_basin_volumes_Å3": {"Na": 9.4, "H": 17.3, "F": 17.9}}, "ground_state": {"method": "r²SCAN", "program": "our DFT code", "energy_above_hull_meV_per_atom": 4, "magnetic_order": "none"}, "run_times": {"this_property": ["Our DFT code, r²SCAN single point with Bader charges (12 atoms, 252 k-points): 22 s on 4 vCPUs (Intel Xeon)."]}}